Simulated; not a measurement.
{"formula": "MoFeGe", "space_group": "F-43m", "property": "band gap under pressure", "method": {"name": "r²SCAN, from cells of slightly less and more volume with the shape and atoms relaxed, at 0 K", "program": "dft", "known_error": "In our tests of r²SCAN on nine mostly stiff crystals without moments, the gap's dE/d ln V was on average 1.0 eV from the measured one and its dE/dP 7 meV per GPa, though a soft crystal's error per GPa can be many times that."}, "notes": ["The remaining notes are on the crystal's structure and ground state.", "r²SCAN puts the magnetic metals Cr, Fe and Co too low in energy beside many of their compounds, so one that has been made can seem unstable, most of all where that element is among its competing phases.", "In an intermetallic compound, boride, carbide or silicide of a transition metal, the gap in r²SCAN can be too wide as well as too narrow."], "values": {"gap_slope_with_pressure_meV_per_GPa": null, "gap_slope_with_log_volume_eV": null, "least_direct_gap_slope_with_log_volume_eV": null, "hydrostatic_bulk_modulus_GPa": 219}, "structure": {"cell": {"a": 5.581}, "sites": [["Mo", "4a", 0, 0, 0], ["Fe", "4c", 0.25, 0.25, 0.25], ["Ge", "4b", 0.5, 0.5, 0.5]], "relaxed_in": "r²SCAN", "starting_structure": "a calculated one from the Alexandria database"}, "ground_state": {"method": "r²SCAN", "program": "dft", "energy_above_hull_meV_per_atom": 70, "band_gap_eV": 0.05, "magnetic_order": "none"}, "notes_on_the_results": {"notes": ["With 1% less and more volume (steps of 0.01 in ln V), and the shape and atoms relaxed, the pressure changes by +2.24 and −2.14 GPa, which is a bulk modulus of 219 GPa.", "The r²SCAN gap falls under 0.05 eV, which counts as none, when squeezed and once the atoms are relaxed more tightly, so no slope is given. From the squeezed cell to the stretched one, the conduction bands begin 0.044, 0.050 and 0.055 eV above the top of the valence bands."]}, "run_times": {"this_property": ["r²SCAN relaxation in a fixed cell, 3 runs (3 atoms, 1,024 k-points, 1 step): 6 to 7 s each on 4 vCPUs (AMD EPYC), summing to 20 s.", "r²SCAN single point with band energies, 3 runs (3 atoms, 1,024 k-points, bands at 177 k-points): 7 to 9 s each on 4 vCPUs (AMD EPYC), summing to 23 s.", "Together these used 2.9 vCPU-minutes."]}}